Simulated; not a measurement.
{"film": "amorphous In–Ga–Zn oxide (In:Ga:Zn = 1:1:4)", "defect": "an oxygen vacancy", "method": "Plane-wave PAW DFT in VASP 6.6.1, with the potentials In_d, Ga_d_GW, Zn, O and H, at 450 eV, in a periodic amorphous cell of about 72 metal atoms, made self-consistent at the one k-point (¼, ¼, ¼). Each run begins with a rough one in PBEsol, which in a charged cell gives a BRMIX warning, as it starts from neutral atoms. Every run is a single point at a structure that r²SCAN relaxed in our DFT code, in a cell that a learned potential had quenched. A defect's structure is a minimum from a search about one site. It needn't be the lowest there, nor its charge the stable one. The cell has one defect for about 100 O, and a uniform background cancels any charge. Its O are matched to the perfect film's by the least movement, which also names any vacant site, and a distance from the defect is from the nearest of that site and its H. r²SCAN and LAK are meta-GGAs, and HSE06 is a screened hybrid. A shift is a core electron's binding energy, as XPS sees it, less its element's mean in the perfect cell. An initial-state shift has no hole, and is that of the depth of r²SCAN's 1s level, for the metals too. A shift with the hole comes from the cost in total energy of taking an electron from one atom's O 1s, In 3d, Ga 2p or Zn 2p shell and out of the cell, while the valence electrons relax, without spin, and the atoms and the other core electrons are held. That cost less the 1s level's depth is set against its mean over eight O, or two atoms of that metal, drawn at random from the perfect cell, and the difference is added to the initial-state shift. A defect's cell is aligned with the perfect one on the levels of the half of the atoms that lie furthest from the defect. The atoms described are any hydroxyl's O, the nearest metal to any H on metal and, where electrons are trapped, the nearby metal or pair of metals whose spheres gain most s electrons in r²SCAN. Beside an H, those must also match the metals that hold the electrons in our DFT code. If that leaves no O or no metal, the most changed one is added, which is that within 4 Å whose 1s level the defect moves most, up or down. In, Ga and Zn count as bonded to O within 2.65, 2.35 and 2.5 Å, and to H within 2.45, 2.2 and 2.25, and H to O within 1.3.", "film's_making": "The film is modelled by 6 cubic, periodic and stoichiometric cells of 156 atoms, with no surface and no hydrogen of their own. A learned potential cooled each from a melt, at 10 K/ps from 1,900 to 700 K, at no pressure. 2 more of this film's cells were dropped for beginning to crystallise. r²SCAN relaxed the cells to zero pressure, though a cube keeps a shear stress of about 1 GPa, and aged them: it put a vacancy (neutral, and +2) or a proton at each O, or a hydride beside each metal atom, relaxed, undid that and relaxed again, and kept any form that was over 0.04 eV lower with no O–O or metal–metal bond. A wider search can still find lower ones. A sputtered or ALD film isn't made so, and its structure may differ.", "known_errors": "An initial-state shift can have the wrong sign beside a defect: in our first 450 or so defects, r²SCAN's hole added 0.4 to 1.0 eV at a hydroxyl, and took 0.3 to 1.0 eV from a metal with trapped electrons, 0.2 ± 0.1 from a hydride's metal and 0.1 ± 0.2 from an O beside a vacancy. Beside a charged defect that was alone, with no free carriers, the shifts would be roughly 0.2 eV higher for each positive charge and lower for each negative one, which can be 100% of them, and that isn't added. The few drawn atoms leave the zero of the shifts with a hole unsure by about 0.04 eV, or 8% of a shift of 0.5 eV. In five defects' cells, a cutoff of 600 eV or four k-points moved r²SCAN's shifts by at most 0.01 eV, or 2% of their mean size. Between gases, such shifts were within about 5% of those of PySCF with all electrons, though each metal had only two or three gases. No larger cell was tried, and no second code has repeated a film.", "lab_check": "Against hydroxyls' measured O 1s shifts in eight crystalline hydroxides and oxyhydroxides, r²SCAN's were 14% (0.16 eV) off on average, mostly too small, which passes our bar of 25%. LAK's and HSE06's were 12% off. In amorphous InGaZnO₄, ZnGa₂O₄ and ZnAl₂O₄, seven separations of O 1s from a metal's line, less the same in that metal's own oxide, were 92% (0.23 eV) off in r²SCAN, which misses that bar, though the sources themselves scatter by 0.1 to 0.3 eV. The shifts of metal–metal bonds in GaSe and InSe had the right sign and were 33% too small, but are too few for a test. No shift at a vacancy or a hydride was checked.", "series": "XPS shifts: oxygen vacancies in amorphous In–Ga–Zn oxide (In:Ga:Zn = 1:1:4)", "cell": {"name": "cell 2, site 119", "atoms_with_no_defect": "In12 Ga12 Zn48 O84", "side_Å": 12.43, "film's_density_g/cm³": 5.7}, "charge": "0", "metals_about_the_vacant_site_in_the_perfect_film": "In2Zn2", "atoms_within_4_Å_of_the_defect_or_described_below,_by_their_numbers_in_this_cell,_xyz_in_Å": "the vacant site: 0.00 0.00 0.00; In 0: 0.35 -0.49 -1.73; In 2: 0.21 2.13 0.38; Zn 69: 1.38 -1.33 1.47; O 136: -0.46 2.01 -1.79; O 94: 0.71 -2.65 0.19; O 125: -1.81 -1.16 -1.98; Zn 51: -2.89 -0.60 -0.47; O 79: 0.02 -0.75 2.92; O 111: 2.33 2.09 0.23; O 153: -1.79 2.45 1.00; O 114: -2.96 -0.34 1.41; O 103: 2.68 -0.48 -1.93; O 113: 3.07 -0.28 1.34; Zn 45: -1.81 -1.43 2.56; O 139: 0.85 2.09 2.73; Ga 13: -2.29 2.06 -2.12; In 7: 3.74 0.53 -0.46; Ga 18: -2.97 1.40 1.94; Zn 61: -0.36 1.02 3.74; O 154: -3.55 1.10 -1.20; O 123: 0.34 -0.67 -3.91", "about_this_form": ["In r²SCAN this form's highest filled level lies over the conduction edge or within 0.3 eV of it, so in a larger cell the band may take its electrons."], "atoms": [{"line": "O 1s of atom 136", "is": "the most changed O within 4 Å", "neighbours_(and_how_many_O_each_metal_has)": "Ga at 1.86 Å (4 O), Zn at 1.93 Å (4 O), In at 2.28 Å (5 O), In at 2.63 Å (4 O)", "from_the_defect_Å": 2.73, "in_the_perfect_film": "Ga at 1.82 Å (4 O), Zn at 1.88 Å (4 O), In at 2.21 Å (6 O)", "moved_from_there_Å": 0.22, "initial-state_shift_in_r²SCAN_eV": 0.56, "of_which_the_change_from_the_perfect_film_eV": 0.52, "shift_with_the_hole_eV": {"r²SCAN": 0.31, "LAK": 0.31, "HSE06": 0.27}}, {"line": "In 3d of atom 0", "is": "a metal with a share of the trapped electrons", "neighbours": "O at 2.19, 2.28, 2.34 and 2.63 Å; nearest metal In at 3.36 Å", "from_the_defect_Å": 1.83, "in_the_perfect_film": "O at 2.18, 2.18, 2.18, 2.19, 2.37 and 2.38 Å; nearest metal Zn at 3.08 Å", "moved_from_there_Å": 0.66, "s_electrons_gained_in_r²SCAN": 0.22, "initial-state_shift_in_r²SCAN_eV": 0.55, "of_which_the_change_from_the_perfect_film_eV": 0.16, "shift_with_the_hole_eV": {"r²SCAN": -0.4, "LAK": -0.35, "HSE06": -0.53}}, {"line": "In 3d of atom 2", "is": "a metal with a share of the trapped electrons", "neighbours": "O at 2.10, 2.12, 2.13, 2.28 and 2.44 Å; nearest metal In at 3.20 Å", "from_the_defect_Å": 2.17, "in_the_perfect_film": "O at 2.12, 2.14, 2.15, 2.15, 2.21 and 2.51 Å; nearest metal In at 3.21 Å", "moved_from_there_Å": 0.05, "s_electrons_gained_in_r²SCAN": 0.05, "initial-state_shift_in_r²SCAN_eV": 0.21, "of_which_the_change_from_the_perfect_film_eV": 0.59, "shift_with_the_hole_eV": {"r²SCAN": -0.37, "LAK": -0.41, "HSE06": -0.43}}], "other_atoms_within_4_Å": {"columns": "the atom (and its neighbours), its distance from the defect in Å, its initial-state shift in r²SCAN, and the change in that from the perfect film, in eV", "rows": ["Zn 69 (4 O, was 5 O) 2.42 0.00 0.33", "O 94 (GaZn2, was InGaZn2) 2.75 -0.18 -0.11", "O 125 (InZn3) 2.93 0.14 0.17", "Zn 51 (4 O) 2.99 0.01 -0.04", "O 79 (InZn3) 3.02 -0.04 0.16", "O 111 (In3Zn) 3.14 -0.07 0.21", "O 153 (In2Ga) 3.20 -0.09 0.18", "O 114 (GaZn2) 3.30 -0.13 -0.01", "O 103 (In2Zn2) 3.34 -0.05 -0.19", "O 113 (In3Zn) 3.36 -0.23 0.09", "Zn 45 (4 O) 3.45 -0.45 0.02", "O 139 (In2Zn2) 3.54 0.08 0.11", "Ga 13 (4 O) 3.74 -0.05 0.15", "In 7 (5 O) 3.81 0.04 -0.08", "Ga 18 (4 O) 3.82 -0.22 -0.02", "Zn 61 (4 O) 3.90 0.21 0.11", "O 154 (GaZn2, was GaZn3) 3.91 -0.15 -0.16", "O 123 (InGaZn) 3.98 -0.23 0.01"]}, "initial-state_shifts_in_r²SCAN_of_the_cell's_83_O": {"mean_change_from_the_perfect_film_of_the_12_within_4_Å_eV": 0.08, "greatest_eV": {"here": 1.27, "at_the_same_sites_in_the_perfect_film": 1.3}, "number_over_+0.8_eV": {"here": 3, "at_the_same_sites_in_the_perfect_film": 3}}, "mean_seconds_for_one_hole_on_16_vCPUs,_with_the_last_two_starting_from_r²SCAN's_orbitals": {"the start in PBEsol": 291, "r²SCAN": 442, "LAK": 561, "HSE06": 2883}, "run_times": ["r²SCAN ground state, with core levels and field gradients, in VASP, 2 runs (155 to 156 atoms): 585 to 633 s each on 16 vCPUs (AMD EPYC, Intel Xeon).", "single points with a core hole in r²SCAN, then LAK, then HSE06, in VASP, 3 runs (155 atoms): 3,598 to 4,979 s each on 16 vCPUs (AMD EPYC).", "LAK ground state, with core levels and field gradients, in VASP (155 atoms): 505 s on 16 vCPUs (Intel Xeon).", "HSE06 ground state, with core levels and field gradients, in VASP (155 atoms): 3,690 s on 16 vCPUs (AMD EPYC)."]}